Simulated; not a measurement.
{"formula": "AuRhSnS3", "space_group": "Cmcm", "property": "Mössbauer parameters", "of": {"nucleus": "119Sn"}, "method": {"name": "r²SCAN", "program": "dft", "known_error": "In our tests its isomer shifts missed 27 measured ones by 0.12 mm/s on average, and its splittings were typically a quarter off, and too large for tin(II)."}, "notes": ["The parameters are for atoms at rest. Velocities are for the γ ray of 23.87 keV. The splitting has the sign of eQVzz, for the excited level's tabulated quadrupole moment Q of −132 mb (Stone, IAEA, INDC(NDS)-0833, 2021).", "The isomer shift is against CaSnO₃ or SnO₂, from the density at the nucleus by a straight line that is fitted to the measured shifts of 27 sites. How well it ranks similar crystals hasn't been tested.", "Spin–orbit coupling is left out, which can move the gradients at and beside Au and Sn. In our tests it moved some heavy elements' by next to nothing, and Bi's in Bi₂Se₃ by over half."], "structure": {"cell": {"a": 3.596, "b": 14.917, "c": 9.133}, "sites": [["Au", "4c", 0, 0.3077, 0.25], ["Rh", "4a", 0, 0, 0], ["Sn", "4c", 0, 0.6686, 0.25], ["S", "4c", 0, 0.0435, 0.25], ["S", "8f", 0, 0.3953, 0.0249]], "relaxed_in": "r²SCAN", "starting_structure": "a calculated one from the Open Quantum Materials Database"}, "values": {"sites": {"Sn": {"isomer_shift_mm_per_s": 2.04, "quadrupole_splitting_mm_per_s": 1.25, "Vzz_1e21_V_per_m2": -14.9, "asymmetry": 0.3, "Vzz_axis": "along b"}}}, "ground_state": {"method": "r²SCAN", "program": "dft", "energy_above_hull_meV_per_atom": 88, "magnetic_order": "none"}, "notes_on_the_results": {"notes": ["By Löwdin's projections, Sn's valence shell holds 1.50 s and 2.15 p electrons, of which the p orbital along the axis of Vzz holds 0.86 electrons, and the two across it 0.65 each on average. These counts move charge from anions to cations, so they compare only between sites with like neighbours, and to about 0.03 electron. In our tests such counts followed large changes of a gradient, but not always those of about 10%. In a few test crystals an s electron was worth about +3.6 mm/s of shift, and a p electron −0.4."]}, "run_times": {"this_property": ["r²SCAN single point with electric field gradients, 2 runs (12 atoms): 11 s (432 k-points) and 20 s (900 k-points) on 16 vCPUs (AMD EPYC).", "r²SCAN single point (12 atoms, 432 k-points): 17 s on 16 vCPUs (AMD EPYC).", "Together these used 13 vCPU-minutes."]}}